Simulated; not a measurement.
{"material": "amorphous SiO₂/largely crystalline HfO₂ with an oxide layer of 50% Al and 50% Sn", "family": "dipole layers between amorphous silica and largely crystalline hafnia", "design": {"dopant": "Al", "codopant": "Sn", "share": 50}, "added_cations_1e14_per_cm2": {"Al": 3.63, "Sn": 3.63}, "method": "Learned potentials made this structure. NEP89 quenched the two films, and PET-MAD relaxed them, and then, with every mass set to 25 u, melted the middle of the stack at 5000 K, held it at 3200 K for 4.5 ps, cooled it to 1400 K in 9 ps and then to 100 K, and relaxed it. r²SCAN at 500 eV (PAW, Γ point, dipole correction) then relaxed it for up to 12 steps, towards 0.12 eV/Å. Atoms tagged 0 stayed where the potentials put them, and those tagged 2 moved as one body. The undoped stacks' and crystalline oxides' values were calculated beforehand in the DFT code, with the same PAW files. A threshold shift is the vacuum step of a blank, which is the same stack with a layer of HfO₂, less this stack's.", "check_against_measurements": "This method missed its check: for six elements, differences between mean shifts were 0.32 V off, where 0.25 was allowed and predicting no change gives 0.44. That supports a large change's direction, and not its size. The other quantities are unchecked. Measured with Al alone, in other stacks: +40 mV for each 10¹⁴/cm² (Suarez-Segovia et al., IEEE Electron Device Letters), and +0.12 V for 0.56 nm of its oxide (Zheng et al., IEEE Transactions on Electron Devices, 2022). No measured shift was compared for Sn.", "limits": "There is no silicon channel, gate metal or fixed charge, and the layer was put at the interface by hand. The potentials have no explicit long-range electrostatics. PET-MAD's energies favour large dipoles more than r²SCAN's do, so it probably exaggerates differences between layers. The slab's free faces can set its gap. The melt's height is fixed by an assumed volume for each oxide, which the added thickness mostly repeats.", "note": "This is one small glass. Its step scatters from glass to glass by 0.6 to 1.2 V, depending on the layer, so only the mean of many is a prediction. A state's shares are as the DFT code divides it among the atoms, and another division would give other shares.", "zero_of_the_shifts": "The blank only adds HfO₂ to HfO₂, which should shift nothing, yet its vacuum step lies 0.26 ± 0.05 V from that of the stack with no layer, for an unknown cause. So the zero of these shifts is unsure by about that much, and those from the blank were mostly more negative than the measured ones.", "threshold_shift_of_all_cells_V": {"mean": 0.034, "standard_error": 0.079, "cells": 118, "mean_from_the_stack_with_no_layer": 0.298}, "r2SCAN": {"vacuum_step_hafnia_less_silica_eV": -1.676, "slab_gap_eV": 3.648, "highest_filled_state_shares": {"O": 0.95, "Si": 0.0, "Hf": 0.04, "Al": 0.0, "Sn": 0.0}, "lowest_empty_state_shares": {"O": 0.56, "Si": 0.01, "Hf": 0.12, "Al": 0.02, "Sn": 0.29}, "threshold_shift_V": 0.649, "largest_force_left_eV_per_angstrom": 0.101, "dopants": {"Al": {"effective_coordination_number": 3.84, "oxygen_bond_angstrom": 1.765, "share_of_its_oxygens_on_Si": 0.43, "share_of_its_oxygens_on_Hf": 0.29}, "Sn": {"effective_coordination_number": 5.56, "oxygen_bond_angstrom": 2.06, "share_of_its_oxygens_on_Si": 0.11, "share_of_its_oxygens_on_Hf": 0.79}}, "Si_O_Si_bridges": 42, "oxygens_on_one_Si": 12, "O_O_bonds": 0}, "structure_from_the_learned_potentials": {"cell_angstrom": [10.5, 10.5, 29.0], "elements": "O Si O Si O O O O O O Si O Si O O O O Si O Si O O O Si O O Si O O O O Si Si Si O O Si O Si O O O O O O O Si Si Si O Si O Si Si O Si O O O O Si O Si Si O O O O O O Si O O Hf O O O O O O O Hf O O Hf O O Hf Hf Hf Hf O O O O O Hf O O O O O Hf O Hf Hf Hf O Hf O Hf Hf O O O Hf O Hf Hf O O O O Hf O O O O O O Hf O O Hf O O Hf O O Hf Hf O O O Al O O O Sn Al O O O O Al O O Sn Sn O O O Sn O Al O", "tags": "1000110001011011010110111001100111110001110011100010011110000100000001001121121222111222111222112121122121211221121121122122122221122211211222111111111111111111111111", "positions_angstrom": [[4.861, 6.648, 9.983], [8.499, 0.38, 6.536], [6.005, 5.307, 8.128], [9.253, 5.872, 7.071], [7.074, 2.48, 12.13], [7.157, 3.389, 9.724], [2.183, 1.842, 8.316], [8.112, 10.235, 7.979], [0.698, 2.908, 6.396], [6.128, 8.963, 9.301], [9.8, 2.844, 7.243], [9.917, 6.412, 10.717], [0.975, 1.886, 9.43], [5.594, 0.103, 7.509], [1.108, 3.274, 10.231], [8.807, 1.155, 10.768], [1.512, 9.627, 7.985], [5.942, 7.793, 10.361], [10.091, 1.973, 8.58], [8.982, 7.444, 9.903], [4.648, 4.086, 10.144], [7.318, 10.379, 5.524], [6.47, 0.922, 9.894], [4.25, 5.459, 10.941], [6.704, 8.226, 16.821], [7.854, 5.862, 6.238], [1.434, 7.113, 6.221], [9.746, 6.86, 13.279], [2.909, 8.6, 10.0], [1.994, 0.681, 5.956], [9.397, 4.352, 7.609], [1.056, 3.911, 19.024], [9.868, 10.414, 10.96], [1.768, 4.058, 11.493], [10.249, 4.664, 18.345], [4.288, 7.373, 14.709], [5.011, 2.874, 6.321], [5.503, 6.865, 6.02], [4.252, 7.87, 6.028], [7.464, 7.26, 10.572], [3.626, 0.218, 11.562], [0.771, 0.572, 10.386], [9.069, 6.907, 8.334], [4.816, 9.271, 5.312], [9.446, 9.012, 10.161], [2.768, 8.611, 12.843], [7.868, 3.544, 13.086], [2.5, 8.381, 8.377], [2.096, 2.129, 6.712], [8.59, 2.023, 6.513], [3.485, 9.125, 11.488], [5.71, 4.23, 5.74], [5.738, 3.947, 9.004], [9.822, 5.698, 12.176], [8.473, 4.778, 12.248], [7.426, 2.024, 10.605], [2.643, 5.356, 10.998], [1.685, 7.072, 7.841], [0.053, 6.23, 6.103], [9.991, 10.393, 6.23], [1.025, 9.971, 6.455], [6.707, 4.064, 14.137], [6.66, 10.376, 8.691], [6.28, 5.552, 6.527], [3.852, 8.416, 7.495], [5.303, 1.534, 5.439], [3.381, 3.003, 6.287], [5.571, 2.79, 7.865], [1.128, 8.597, 5.627], [2.651, 2.987, 12.269], [5.718, 0.02, 5.886], [2.946, 6.941, 5.536], [0.723, 2.482, 19.744], [4.468, 4.073, 18.117], [6.374, 9.21, 21.868], [8.59, 6.605, 15.965], [1.312, 7.726, 19.727], [6.371, 3.963, 21.869], [1.951, 0.685, 13.931], [8.124, 3.637, 23.68], [8.124, 8.888, 23.681], [4.622, 5.077, 22.163], [3.347, 5.716, 17.947], [6.511, 2.985, 18.607], [9.766, 0.914, 19.41], [9.872, 9.211, 21.864], [1.13, 1.194, 23.627], [8.122, 10.326, 22.154], [2.885, 0.918, 15.791], [2.731, 1.443, 19.511], [8.854, 2.145, 15.79], [9.876, 1.236, 21.673], [4.624, 1.194, 23.627], [2.87, 3.964, 21.87], [1.578, 9.083, 15.503], [9.771, 9.955, 17.98], [4.624, 10.325, 22.155], [4.367, 0.112, 20.046], [1.121, 3.635, 23.688], [3.111, 8.416, 17.998], [2.402, 3.379, 18.303], [6.373, 6.487, 21.678], [2.872, 7.741, 23.259], [5.926, 0.176, 17.907], [2.872, 2.488, 23.254], [5.534, 2.636, 15.187], [9.873, 2.49, 23.255], [4.367, 2.572, 19.593], [1.257, 9.125, 18.181], [1.118, 8.888, 23.682], [1.123, 5.075, 22.162], [10.156, 6.552, 19.443], [6.678, 5.519, 17.882], [2.875, 1.241, 21.667], [9.094, 2.191, 18.003], [3.284, 6.894, 19.451], [4.619, 3.635, 23.683], [8.165, 4.0, 18.323], [5.05, 9.063, 17.415], [9.876, 3.96, 21.868], [8.116, 1.198, 23.625], [1.312, 5.171, 20.052], [1.129, 6.447, 23.631], [1.122, 10.327, 22.154], [8.182, 4.015, 16.342], [2.877, 6.491, 21.675], [2.871, 9.215, 21.873], [9.872, 6.486, 21.678], [8.125, 6.446, 23.633], [9.025, 2.808, 13.933], [6.029, 1.237, 19.539], [6.371, 1.237, 21.669], [4.624, 8.884, 23.681], [6.374, 7.738, 23.259], [7.054, 1.455, 15.547], [2.26, 0.507, 17.717], [9.873, 7.743, 23.257], [4.811, 5.348, 19.985], [7.976, 0.366, 20.032], [6.371, 2.489, 23.253], [8.125, 5.076, 22.16], [4.623, 6.444, 23.637], [5.15, 7.892, 19.237], [8.207, 5.223, 20.031], [3.086, 8.597, 14.616], [10.485, 7.534, 17.666], [4.138, 2.291, 16.662], [1.1, 10.417, 19.925], [6.864, 5.578, 15.758], [8.593, 7.441, 14.381], [4.918, 5.656, 12.376], [8.344, 7.613, 19.116], [9.094, 9.002, 15.114], [4.051, 9.834, 15.693], [3.096, 1.397, 12.744], [0.012, 1.045, 15.67], [5.231, 4.464, 16.139], [0.228, 10.082, 14.354], [8.677, 8.374, 17.143], [5.133, 8.381, 11.759], [10.01, 10.035, 12.525], [4.195, 1.691, 14.125], [6.597, 6.588, 19.589], [6.885, 6.936, 14.066], [5.257, 7.057, 13.328], [0.586, 4.718, 12.382]]}, "structure_after_r2SCAN": {"cell_angstrom": [10.5, 10.5, 29.0], "elements": "O Si O Si O O O O O O Si O Si O O O O Si O Si O O O Si O O Si O O O O Si Si Si O O Si O Si O O O O O O O Si Si Si O Si O Si Si O Si O O O O Si O Si Si O O O O O O Si O O Hf O O O O O O O Hf O O Hf O O Hf Hf Hf Hf O O O O O Hf O O O O O Hf O Hf Hf Hf O Hf O Hf Hf O O O Hf O Hf Hf O O O O Hf O O O O O O Hf O O Hf O O Hf O O Hf Hf O O O Al O O O Sn Al O O O O Al O O Sn Sn O O O Sn O Al O", "tags": "1000110001011011010110111001100111110001110011100010011110000100000001001121121222111222111222112121122121211221121121122122122221122211211222111111111111111111111111", "positions_angstrom": [[4.895, 6.646, 9.96], [8.499, 0.38, 6.536], [6.005, 5.307, 8.128], [9.253, 5.872, 7.071], [7.064, 2.467, 12.065], [7.167, 3.382, 9.684], [2.183, 1.842, 8.316], [8.112, 10.235, 7.979], [0.698, 2.908, 6.396], [6.146, 8.951, 9.279], [9.8, 2.844, 7.243], [9.998, 6.457, 10.642], [0.971, 1.904, 9.411], [5.594, 0.103, 7.509], [1.042, 3.321, 10.163], [8.798, 1.152, 10.698], [1.512, 9.627, 7.985], [5.976, 7.786, 10.336], [10.091, 1.973, 8.58], [9.01, 7.466, 9.871], [4.673, 4.088, 10.165], [7.318, 10.379, 5.524], [6.44, 0.912, 9.892], [4.214, 5.475, 10.894], [6.63, 8.181, 16.574], [7.854, 5.862, 6.238], [1.434, 7.113, 6.221], [9.731, 6.877, 13.168], [2.896, 8.541, 9.982], [1.994, 0.681, 5.956], [9.397, 4.352, 7.609], [0.994, 3.878, 18.693], [9.862, 10.426, 10.878], [1.748, 4.092, 11.398], [10.181, 4.636, 18.036], [4.279, 7.427, 14.698], [5.011, 2.874, 6.321], [5.503, 6.865, 6.02], [4.252, 7.87, 6.028], [7.503, 7.279, 10.568], [3.632, 0.199, 11.426], [0.785, 0.603, 10.386], [9.069, 6.907, 8.334], [4.816, 9.271, 5.312], [9.459, 9.037, 10.069], [2.78, 8.586, 12.764], [7.892, 3.589, 12.919], [2.5, 8.381, 8.377], [2.096, 2.129, 6.712], [8.59, 2.023, 6.513], [3.491, 9.113, 11.417], [5.71, 4.23, 5.74], [5.738, 3.947, 9.004], [9.85, 5.719, 12.076], [8.498, 4.796, 12.049], [7.422, 2.016, 10.548], [2.608, 5.374, 10.846], [1.685, 7.072, 7.841], [0.053, 6.23, 6.103], [9.991, 10.393, 6.23], [1.025, 9.971, 6.455], [6.705, 4.134, 13.917], [6.66, 10.376, 8.691], [6.28, 5.552, 6.527], [3.852, 8.416, 7.495], [5.303, 1.534, 5.439], [3.381, 3.003, 6.287], [5.571, 2.79, 7.865], [1.128, 8.597, 5.627], [2.641, 3.002, 12.137], [5.718, 0.02, 5.886], [2.946, 6.941, 5.536], [0.668, 2.467, 19.449], [4.4, 4.058, 17.812], [6.304, 9.173, 21.547], [8.516, 6.605, 15.738], [1.244, 7.687, 19.418], [6.302, 3.926, 21.548], [1.919, 0.655, 13.732], [8.055, 3.6, 23.359], [8.054, 8.851, 23.36], [4.552, 5.04, 21.842], [3.253, 5.682, 17.642], [6.443, 2.96, 18.311], [9.709, 0.887, 19.124], [9.803, 9.174, 21.544], [1.061, 1.158, 23.307], [8.053, 10.289, 21.834], [2.837, 1.009, 15.574], [2.664, 1.424, 19.218], [8.834, 2.152, 15.569], [9.806, 1.199, 21.352], [4.555, 1.158, 23.306], [2.8, 3.927, 21.549], [1.479, 9.02, 15.368], [9.703, 9.936, 17.697], [4.554, 10.288, 21.834], [4.304, 0.077, 19.708], [1.051, 3.598, 23.367], [3.051, 8.384, 17.709], [2.319, 3.335, 17.943], [6.303, 6.45, 21.357], [2.803, 7.704, 22.938], [5.925, 0.135, 17.602], [2.802, 2.451, 22.934], [5.532, 2.645, 14.914], [9.804, 2.453, 22.935], [4.296, 2.548, 19.283], [1.204, 9.085, 17.86], [1.049, 8.851, 23.361], [1.053, 5.038, 21.841], [10.108, 6.517, 19.133], [6.592, 5.502, 17.613], [2.806, 1.204, 21.346], [9.028, 2.183, 17.746], [3.206, 6.853, 19.14], [4.549, 3.598, 23.362], [8.088, 3.978, 18.049], [4.985, 9.043, 17.146], [9.806, 3.923, 21.548], [8.046, 1.161, 23.304], [1.267, 5.133, 19.728], [1.059, 6.41, 23.31], [1.052, 10.29, 21.833], [8.106, 4.013, 16.087], [2.808, 6.454, 21.354], [2.802, 9.178, 21.552], [9.803, 6.45, 21.357], [8.055, 6.41, 23.312], [9.067, 2.874, 13.75], [5.968, 1.209, 19.219], [6.301, 1.2, 21.348], [4.554, 8.847, 23.36], [6.304, 7.702, 22.939], [7.053, 1.461, 15.257], [2.221, 0.484, 17.446], [9.804, 7.706, 22.936], [4.732, 5.33, 19.675], [7.915, 0.338, 19.725], [6.301, 2.452, 22.932], [8.055, 5.04, 21.839], [4.553, 6.407, 23.316], [5.08, 7.872, 18.957], [8.131, 5.205, 19.729], [3.028, 8.601, 14.533], [10.4, 7.51, 17.382], [4.162, 2.29, 16.411], [1.038, 10.386, 19.62], [6.794, 5.603, 15.516], [8.524, 7.482, 14.184], [4.76, 5.706, 12.37], [8.274, 7.597, 18.859], [9.026, 9.034, 14.928], [3.956, 9.891, 15.488], [3.056, 1.392, 12.558], [0.028, 1.086, 15.48], [5.167, 4.469, 15.854], [0.197, 10.073, 14.22], [8.593, 8.367, 16.911], [5.132, 8.397, 11.708], [9.947, 9.995, 12.429], [4.184, 1.697, 13.894], [6.526, 6.58, 19.293], [6.83, 6.988, 13.851], [5.168, 7.13, 13.248], [0.612, 4.753, 12.339]]}, "run_times": ["melt and quench of 2 cells with the learned potential PET-MAD, 64 runs (166 atoms): 2,218 to 4,771 s each on 4 vCPUs (AMD EPYC, Intel Xeon).", "r²SCAN relaxation, 128 runs (166 atoms): 93 to 1,556 s each on 16 vCPUs (AMD EPYC, Intel Xeon).", "HSE06 single point, 4 runs (166 atoms): 420 to 564 s each on 16 vCPUs (AMD EPYC)."]}